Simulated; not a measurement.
{"formula": "C2H5Li2NO6S", "space_group": "Pna2_1", "property": "band gap", "method": {"name": "HSE06, without phonons or spin–orbit coupling, but for the values that name the coupling", "program": "dft"}, "notes": ["Coordinates of k are in the reciprocal axes of the conventional cell."], "structure": {"cell": {"a": 16.231, "b": 4.934, "c": 7.566}, "sites": [["Li", "4a", 0.1926, 0.2234, 0], ["Li", "4a", 0.2059, 0.2243, 0.4397], ["C", "4a", 0.0519, 0.7053, 0.6987], ["C", "4a", 0.0926, 0.4315, 0.7245], ["O", "4a", 0.0771, 0.7433, 0.2413], ["O", "4a", 0.0976, 0.3379, 0.8779], ["O", "4a", 0.1186, 0.3203, 0.5859], ["O", "4a", 0.1909, 0.4238, 0.2212], ["O", "4a", 0.1935, 0.8407, 0.0544], ["O", "4a", 0.2095, 0.8473, 0.3744], ["N", "4a", 0.0113, 0.7991, 0.8624], ["H", "4a", 0.015, 0.0127, 0.3423], ["H", "4a", 0.0055, 0.6923, 0.5947], ["H", "4a", 0.0354, 0.3291, 0.4013], ["H", "4a", 0.0521, 0.8076, 0.9657], ["H", "4a", 0.0983, 0.8545, 0.6604], ["S", "4a", 0.1669, 0.7144, 0.2241]], "relaxed_in": "r²SCAN+rVV10", "starting_structure": "a measured one from the Crystallography Open Database"}, "values": {"band_gap_eV": 7.32, "gap_type": "indirect", "valence_top_at": "Γ", "conduction_bottom_at": "zone-boundary point k = (0, 0.5, 0)", "least_direct_gap_eV": 7.36, "least_direct_gap_at": "zone-boundary point k = (0, 0.5, 0)", "band_gap_with_spin_orbit_eV": 7.32}, "ground_state": {"method": "r²SCAN+rVV10", "program": "dft", "energy_above_hull_meV_per_atom": 57, "band_gap_eV": 5.93, "magnetic_order": "none"}, "notes_on_the_results": {"notes": ["Spin–orbit coupling doesn't change the gap in r²SCAN on this structure, and so is taken not to change HSE06's."], "on_the_method": {"known_error": "In our tests on 19 crystals other than halides to which it gave over 6 eV, HSE06 missed the measured gap, mostly an edge of absorption, by 0.65 eV on average, and was usually too narrow."}}, "run_times": {"this_property": ["HSE06 single point with band energies (68 atoms, 8 k-points, bands at 4 k-points): 42 s on 16 vCPUs (AMD EPYC).", "r²SCAN single point (68 atoms, 16 k-points): 17 s on 4 vCPUs (AMD EPYC).", "r²SCAN single point (68 atoms, 64 k-points): 20 s on 16 vCPUs (AMD EPYC).", "r²SCAN single point with band energies, 3 runs (68 atoms, 16 k-points): from 18 s (bands at 19 k-points) to 35 s (bands at 48 k-points) on 16 vCPUs (AMD EPYC), summing to 72 s.", "r²SCAN+SOC single point with band energies (68 atoms, 16 k-points, with a search for the band edges over many further k-points): 3.1 min on 16 vCPUs (AMD EPYC).", "Together these used 87 vCPU-minutes.", "Of these, the runs added for a study of the band edges with spin–orbit coupling (methods run: r²SCAN, r²SCAN+SOC) used 76 vCPU-minutes.", "A calculation may also rest on runs that weren't added for it."]}}